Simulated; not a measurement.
{"formula": "Li2SiF6", "space_group": "P321", "property": "refractive index and optical absorption", "method": {"name": "r²SCAN by independent particles, moved to HSE06's gap, without excitons, local fields, phonons or spin–orbit coupling", "program": "dft", "known_error": "In our tests on 54 crystals with direct gaps over 1.2 eV, it missed the refractive index measured below the gap by 3% on average, while Abbe numbers were about a quarter too high, and absorption near the edge was often only half the measured."}, "notes": ["The onsets rest on HSE06's gap, which is too narrow in such halides, and leave out excitons, which lower a real edge and so take back part of that error. In our tests on five, that gap lay from 1.5 eV under the measured edge of absorption to 0.3 above it.", "The remaining notes are on the crystal's structure and ground state.", "The gap of a halide in r²SCAN is typically 25 to 35% too narrow, by our tests."], "values": {"refractive_index_at_long_wavelengths": 1.38, "electronic_permittivity": 1.89, "refractive_index_at_589_nm": 1.38, "birefringence_at_long_wavelengths": 0.005, "birefringence_at_589_nm": 0.005, "abbe_number": 160, "onset_of_direct_absorption_at_1_per_μm_eV": 11.35, "onset_above_band_gap_eV": 0.33, "onset_of_direct_absorption_at_10_per_μm_eV": 11.74, "direct_absorption_at_589_nm_per_μm": 0, "efficiency_of_an_ideal_solar_cell_0.5_μm_thick_by_direct_absorption_percent": 0.0}, "structure": {"cell": {"a": 8.164, "c": 4.505}, "sites": [["Li", "3e", 0.3681, 0, 0], ["Li", "3f", 0.7028, 0, 0.5], ["Si", "1a", 0, 0, 0], ["Si", "2d", "1/3", "2/3", 0.5114], ["F", "6g", 0.0943, 0.197, 0.7869], ["F", "6g", 0.1372, 0.5823, 0.7261], ["F", "6g", 0.2261, 0.4697, 0.2972]], "relaxed_in": "r²SCAN", "starting_structure": "a calculated one from the Materials Project"}, "ground_state": {"method": "r²SCAN", "program": "dft", "energy_above_hull_meV_per_atom": 0, "magnetic_order": "none"}, "notes_on_the_results": {"notes": ["Every transition is moved up by 1.44 eV, which makes the least direct gap 11.03 eV, as in HSE06. That is also its band gap.", "The transition across r²SCAN's least direct gap, at Γ, is forbidden or nearly so: its Kane energy 2|p|²/m is under 0.01 eV. The first transition at that point whose mean Kane energy is 1 eV or more lies 0.35 eV higher.", "Direct absorption that is under 1 per μm, but can still matter in a thick piece, begins at the least direct gap of 11.03 eV.", "The polarisations' onsets lie close together: their spread, from where one reaches 1 per μm to where all do, is 0.05 eV.", "Up to 18 eV, the mean ε₂, smoothed, has peaks of 1.3 at 14.6 eV and 1.6 at 17.5 eV."]}, "run_times": {"this_property": ["HSE06 single point with band energies (27 atoms, 36 k-points, bands at 2 k-points): 27 s on 16 vCPUs (AMD EPYC).", "r²SCAN single point with independent-particle optics, 2 runs (27 atoms, 72 k-points): 22 s (1 k-point for the optics, 61 empty bands) and 9.8 min (85 empty bands) on 4 vCPUs (AMD EPYC).", "Together these used 48 vCPU-minutes."]}}